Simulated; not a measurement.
{"film": "Rh", "face": "Rh(111)", "precursor": "Rh(CH2CHCH2)3", "co_reactants": ["H2O"], "about": "A calculated cycle of thermal atomic layer deposition (ALD), in growth on one face of the film itself, so it says nothing of nucleation on another material. Its values are calculated, and use a measurement only where they say so. The precursor and the process may never have been tried, and volatility wasn't calculated. * marks an adsorbed species, (g) a gas and (s) a solid. Formulas show which atoms are joined, and no multiple bonds.", "caveat": "In rev-vdW-DF2's tests of this slab with Cl, CO and an adatom, a finer k-mesh than the energies' moved an energy of adsorption by up to 0.01 eV (0.6%), a wider cell (where the site was the same) by 0.04 eV (2.1%), and more held layers by 0.06 eV (3.0%), where the percentages are of those energies' mean size. The clean slab has no moment in rev-vdW-DF2, but r²SCAN+rVV10 has a magnetic state that is 3 meV an atom lower, which isn't used.", "series": ["Thermal ALD on Rh(111) with H2O, in which the metal's precursor changes", "Thermal ALD on Rh(111) from Rh(CH2CHCH2)3, in which the co-reactant changes", "Thermal ALD from Rh(CH2CHCH2)3 and H2O, in which the film or its face changes"], "conditions": "Rh(CH2CHCH2)3 at 10 Pa for 2 s, then H2O at 100 Pa for 10 s, each followed by 5 s in vacuum.", "method": {"slab": "The slab was cut from the crystal at rev-vdW-DF2's lattice (a = 3.811 Å), and is 6.6 Å thick, with its lowest 50% of atoms held.", "dft": "Plane-wave PAW DFT in our DFT code. Each adsorbed fragment and each step was calculated alone on a slab about 11 to 14 Å wide. Learned potentials proposed poses and paths, and rev-vdW-DF2 gave the structures and the adsorbates' harmonic vibrations. r²SCAN+rVV10, optB88-vdW and RPBE are single points on those. optB88-vdW is close kin to rev-vdW-DF2, so their agreement shows little. RPBE has no dispersion, and can leave a molecule unbound on those structures, which acts as a false barrier to its landing, so its kinetics means little for bulky precursors.", "network": "The steps were listed by rule: the loss of each ligand, the scissions of small fragments, chosen transfers of H and of ligands, and the ways to volatile products. A step outside that list may be faster. A metal complex or silane that any of our cycles doses is taken only in the pose in which it lands, even where a step makes it on the face. Some have a form that is lower by 0.2 to about 2 eV, so such a step can be far too slow. A larger ligand breaks down only by the one or two routes that a rough search with the learned potential PET-MAD found easiest, and takes H in one order. That choice matters: for one Ru precursor, adding other cycles' carbon fragments cut the growth 7 to 600 times, and the precursor's own deposition thousands of times.", "rates": "Harmonic transition-state theory, on the adsorbates' own modes less a saddle's lowest, with those under 50 cm⁻¹ raised to that, and ideal gases with their full entropy. There's no tunnelling, and equivalent paths count once. Diffusion and a molecule's landing in its adsorbed state are assumed to have no barrier. An atom joins or leaves a solid, with no barrier, as a bare adatom. On a flat face a lone one usually lies well above the solid, so the last ligand may leave more easily at a real step or island. A metal atom can also do so with one of the face's O, as at a kink, and in a further run with one halogen. Either can give etching, which may or may not be real. Where DFT's layers of a compound film's own elements, or of Al or Zn, gather into islands, atoms also pass straight between those and the solids, which can speed etching as well as growth, though a step's values are a lone adatom's. Other atoms first have to leave theirs.", "simulation": "Our own mean-field rate equations, with 15 sites a nm² and nothing fitted to measurements, ran from the clean face for up to 100 cycles. Residues can go on building up for thousands, so even a growth that isn't marked as still changing may later fall, or stop. By-products never return, one with a metal, Si or B but no C or H leaves no faster than its vapour pressure in that functional allows (where it isn't also a reactant, and the calculated solids and 100 Pa of O2 can make it up; RPBE's is often many powers of ten above the others', and can give false etching), and the face keeps its structure. In a cycle, residues stay on top and block the face, and a solid that their chemical potentials favour is only noted. The precursor was also run by itself, on the steps that all its cycles on this face share, and once more with its metal's carbides, nitrides, oxides and phosphides free to grow and one atomic layer of the film within reach. Any carbon of its own can also become graphite, with no barrier, in a third such run, and in no other. In those three its own O, and its N except on a nitride, are crowded as its other fragments are. No other solid has a surface of its own, so the model can miss the growth of an oxide that ends a real window. The cycles ended sooner only where they repeated exactly, or were very slow to integrate. Any others are marked as still changing if their deposit varied by over 5% plus 0.005 atoms a nm² in the last 30, unless they swing. A swing's mean can depend on the time steps. Bare foreign adatoms that are under 1e-20 a site name no solid, unless the face also holds islands of them, or bare carbon chains.", "crowding": "A fragment's binding weakens as in DFT's layers of it, or of one with the same two or more atoms other than H, and steeply beyond the densest, which a small cell can make too sharp for a large ligand. Any other, and NH3, is raised by the layer's spreading pressure times its van der Waals footprint, and if it's volatile by at most its binding. Any attraction in DFT's layers is left out, unless single atoms gather into islands. A gas with a calculated vapour pressure counts as volatile above 1e-4 Pa, a sharp switch that can itself start or stop the growth. Only this cycle's own layers lend their curves, so another cycle on this face may crowd the same fragment differently. A molecule that may lie on top of the layer takes almost no room, so one that evaporates slowly can pile up past a layer. A metal complex's saddle is raised as its reactants are, and any other by the mean of its two sides. There are no hydrogen bonds between unlike species, so NH3 and H2O are hindered too much. In 5678 of our rev-vdW-DF2 calculations of a fragment or a saddle in a layer of another, made after this rule was chosen, the mean rise was 0.52 eV, and 0.80 eV by this rule, whose mean error was 0.50 eV (77% of the rises' mean size). 40% of those layers were of O, CO, Cl or F, and 75% on pure metals. A full layer can jam, since a step's products need their whole size in it, which can give a false lack of growth. Growth can be very sensitive to those sizes: making one residue 7% smaller cut one cycle's a hundredfold, and giving fragments that differ only in H their own sizes, in place of one, moved some onsets by over 200 K, in several functionals alike. The model also assumes that H crowds only H, that bare metal atoms crowd only each other, that a co-reactant's own O, N, halogen, Si, B, Al or Zn species crowd only each other (but for O beside a halide or oxide precursor), and that all the rest crowd each other. In DFT's layers those groups do crowd each other. The assumption stands in for a real layer's defects and for reactions on top of it, so the groups' amounts can add up to more than a real face holds. One further run has a single group. Where a layer was calculated in two cells, and its lone fragment binds more strongly in the wider one than in the narrower, that gain is left out, as is any smaller repulsion."}, "checks_against_measurements": ["This model missed our pass mark against published processes (70% of each outcome right, and temperatures within 50 K, better than guessing their median and 75% in order). So did an earlier version, whose cases guided its changes. It ran at its own doses, on flat faces, and is fitted to no case, but wasn't built blind to any. Growth counted, self-limited or not, at any temperature that the paper tried, unless one foreign solid stayed favoured. The figures are rev-vdW-DF2's. Its new cases are too few for a pass. Of 6 processes that grew the metal, it grew it in 3, but all of those are just old cases with one more dose. In 6 that grew an oxide or a nitride, it grew no metal, but nothing else either. For 7 precursors, its temperatures of decomposition were a mean 219 K from the published ones (42% of the absolute temperature; +162 K with its sign), or 120 K (23%; +40 K) if their carbon can become graphite, against 85 K for guessing their median. Many of the published ones are only upper bounds, and one is disputed. On the old cases, which are no test of the changes, it grew the metal in 19 of the 24 that did (RPBE in 4, and rev-vdW-DF2 in 2 if every adsorbate crowds every other), and wrongly in 3 of the 11 that didn't. It was off by 78 K (16%; +58 K) in 18 lowest reported temperatures of growth, against 47 K for guessing, and by 267 K (50%; +255 K) in 8 of decomposition, or 126 K (24%; +37 K) with graphite, against 86 K. Temperatures outside 50 to 650 °C count as those ends, and without graphite 9 of the 15 precursors didn't decompose below 650 °C. Most of the processes that grew the metal burn the ligands of Ru, Rh or Ir, and none confirms the model's growth from a chloride, or of a silicide or an aluminide.", "Against the tabulated enthalpies of 26 whole reactions of 12 precursors (halides, carbonyls and RuO₄), for each molecule of precursor, the mean absolute error was 1.57 eV (47% of the mean size) in rev-vdW-DF2, 1.59 (47%) in r²SCAN+rVV10, 1.94 (57%) in optB88-vdW and 1.76 (52%) in RPBE. Every one was too far uphill in every method, so the methods' spread doesn't show this error. VASP repeated three of them in all but RPBE, and was a further 0.05 to 0.36 eV uphill (2% to 13% of the error). In rev-vdW-DF2, 93 differences between them of over 0.3 eV (5.1 on average) were 15% off, and 95% had the right sign. So rev-vdW-DF2 missed our pass mark (0.5 eV and 15%). For 3 that burn two precursors' ligands, the mean absolute error was 5.53 eV (8.9% of the mean size) in rev-vdW-DF2, 4.46 (7.1%) in r²SCAN+rVV10, 5.67 (9.1%) in optB88-vdW and 4.88 (7.8%) in RPBE. So rev-vdW-DF2 missed our pass mark (the same).", "Against 15 barriers of small molecules on Ru, Rh, Ir and NiAl, derived from measurements (three are those of functionals that match molecular beams, one of them RPBE), the mean absolute error was 0.41 eV (46% of the mean size) in rev-vdW-DF2, 0.50 (55%) in r²SCAN+rVV10, 0.35 (39%) in optB88-vdW and 0.16 (18%) in RPBE. On average rev-vdW-DF2 put the 7 from the gas 0.56 eV (77%) too low, the 5 splittings on the surface 0.29 eV (31%) too low and the 3 recombinations 0.28 eV (22%) too high. In rev-vdW-DF2, 29 differences between them of over 0.2 eV (0.87 on average) were 58% off, and 86% had the right sign. So rev-vdW-DF2 missed our pass mark (0.2 eV and 25%, with differences under 50% off and 85% right in sign). RPBE met it. Trends between faces are barely tested. No measured case had a halogen, a precursor or a large ligand, or was on Mo or a silicide.", "Against 9 binding energies of H, O and small molecules on Ru, Rh and Ir, derived from measurements, the mean absolute error was 0.33 eV (29% of the mean size) in rev-vdW-DF2, 0.49 (43%) in r²SCAN+rVV10, 0.33 (29%) in optB88-vdW and 0.29 (25%) in RPBE. In rev-vdW-DF2, all of them were too strong. RPBE's error is mostly that of NH₃ and two alkanes, which it binds too weakly or not at all. In rev-vdW-DF2, 7 differences between them of over 0.2 eV (0.61 on average) were 25% off, and 100% had the right sign. So rev-vdW-DF2 missed our pass mark (0.2 eV and 25%, with differences under 50% off and 85% right in sign). Trends between faces are barely tested. No measured case had a halogen, a precursor or a large ligand, or was on Mo or a compound."], "this_network": {"fragments": 47, "steps": {"with a saddle": 74, "with an estimated top": 1}, "layers": 11}, "how_steps_are_given": "Each functional's list is the reaction energy and the barrier (electronic, in eV), and log10 of the rate constant per second at 200, 300 and 400 °C. All are for the bare face, and count from reactants that lie apart, so crowding changes them. A rate is the constant times each reactant's coverage, and a landing's is for one site at its dose's pressure. The bonds and the prefactor are rev-vdW-DF2's, and the prefactor goes with the electronic barrier at 300 °C. The lists of fastest steps rank only scissions, chosen transfers and desorption, and not additions or most other reverse steps, which may be faster.", "cycle": {"simulation": "rev-vdW-DF2's at 350 °C", "outcome": "self-limited growth", "its last cycle's balance for each Rh atom, to two figures, without traces but with side reactions, which an endless supply of gas can make huge": "Rh(CH2CHCH2)3(g) + 15 H2O(g) → Rh(s) + 6.3 CO2(g) + 0.33 C2H2(g) + 2 CO(g) + 22 H2(g)", "route": "One closed route along that cycle's net flows, for one unit of Rh. Others run beside it, so its net reaction needn't be the balance.", "net": {"reaction": "Rh(CH2CHCH2)3(g) + 18 H2O(g) → Rh(s) + 9 CO2(g) + 51/2 H2(g)", "electronic energy, and free energy at 200, 300 and 400 °C with each gas at 1 bar, in eV": {"rev-vdW-DF2": [7.41, -4.92, -6.55, -8.26], "r²SCAN+rVV10": [9.43, -2.89, -4.53, -6.24], "optB88-vdW": [6.48, -5.84, -7.48, -9.19], "RPBE": [6.67, -5.65, -7.29, -9.0]}, "agreement": "The functionals agree on the sign at 300 °C, where they differ by up to 2.95 eV, or 46% of its mean size.", "by_other_methods": {"about": "Enthalpy at 298 K, partly from measurement. The gases and the solid's free atoms are in each method, in Gaussians, with rev-vdW-DF2's vibrations. The atoms condense by their elements' measured enthalpies of sublimation (CRC Handbook, 2000), and a compound forms from its elements in rev-vdW-DF2. It has no spin–orbit coupling, whose lowering of a heavy atom would put deposition further downhill. No rate or simulation uses it. Against the tabulated enthalpies of 12 reductions of gaseous halides and oxides by H₂, the mean absolute error was 0.46 eV (20% of the mean size) in ωB97M-V, 0.55 (23%) in ωB97M(2) and 0.35 (15%) in CCSD(T). So ωB97M-V missed our pass mark (0.5 eV and 15%). On the 26 reactions by which the slabs' methods were checked, the mean absolute error was 0.72 eV (21% of the mean size) in ωB97M-V, 0.85 (25%) in ωB97M(2) and 0.32 (9.4%) in CCSD(T). On the 3 that burn ligands, the mean absolute error was 1.68 eV (2.7% of the mean size) in ωB97M-V, 1.68 (2.7%) in ωB97M(2) and 0.32 (2.1%) in CCSD(T) (on the 1 that gave a value). No scored case had Rh or Ir.", "enthalpy_at_25_°C_eV": {"CCSD(T)": 6.43, "ωB97M-V": 5.95, "ωB97M(2)": 5.97}}}, "doses": [{"dose": "Rh(CH2CHCH2)3", "sum": "Rh(CH2CHCH2)3(g) → Rh(s) + 3 CCHC* + 6 H2(g)", "steps": [{"step": "Rh(CH2CHCH2)3(g) → Rh(CH2CHCH2)3*", "rev-vdW-DF2": [-2.86, 0.0, 3.7, 3.7, 3.7], "r²SCAN+rVV10": [-3.39, 0.0, 3.7, 3.7, 3.7], "optB88-vdW": [-2.84, 0.0, 3.7, 3.7, 3.7], "RPBE": [-0.22, 0.0, 0.7, 0.2, -0.1]}, {"step": "Rh(CH2CHCH2)3* → Rh(CH2CHCH2)2* + CH2CHCH2*", "rev-vdW-DF2": [-0.93, 0.0, 13.0, 13.1, 13.1], "r²SCAN+rVV10": [-1.04, 0.0, 13.0, 13.1, 13.1], "optB88-vdW": [-0.96, 0.02, 13.0, 13.1, 13.1], "RPBE": [-1.23, 0.0, 13.0, 13.1, 13.1], "bonds_at_the_saddle": "Rh–C 2.63 Å", "log10_prefactor": 13.1}, {"step": "Rh(CH2CHCH2)2* → Rh(CH2CHCH2)(CH2CHCH)* + H*", "rev-vdW-DF2": [-0.5, 0.34, 9.9, 10.4, 10.7], "r²SCAN+rVV10": [-0.62, 0.27, 10.7, 11.0, 11.3], "optB88-vdW": [-0.41, 0.45, 8.8, 9.4, 9.9], "RPBE": [-0.34, 0.49, 8.4, 9.1, 9.6], "bonds_at_the_saddle": "C–H 1.39 Å", "log10_prefactor": 13.4}, {"step": "Rh(CH2CHCH2)(CH2CHCH)* → Rh(CH2CHCH2)* + CH2CHCH*", "rev-vdW-DF2": [0.38, 0.4, 9.1, 9.8, 10.4], "r²SCAN+rVV10": [0.45, 0.46, 8.5, 9.4, 10.0], "optB88-vdW": [0.4, 0.43, 8.8, 9.6, 10.2], "RPBE": [0.1, 0.2, 11.3, 11.6, 11.9], "bonds_at_the_saddle": "Rh–C 3.12 Å", "log10_prefactor": 13.4}, {"step": "Rh(CH2CHCH2)* → Rh* + CH2CHCH2*", "rev-vdW-DF2": [0.16, 0.38, 8.5, 9.1, 9.5], "r²SCAN+rVV10": [0.1, 0.34, 9.0, 9.5, 9.8], "optB88-vdW": [0.17, 0.41, 8.1, 8.8, 9.2], "RPBE": [0.56, 0.82, 3.8, 5.2, 6.2], "bonds_at_the_saddle": "Rh–C 2.18 Å", "log10_prefactor": 12.4}, {"step": "CH2CHCH2* → CH2CHCH* + H*", "times": "2", "rev-vdW-DF2": [0.06, 0.53, 8.2, 9.0, 9.5], "r²SCAN+rVV10": [0.0, 0.5, 8.6, 9.3, 9.8], "optB88-vdW": [0.17, 0.66, 6.9, 7.9, 8.6], "RPBE": [0.19, 0.68, 6.7, 7.7, 8.4], "bonds_at_the_saddle": "C–H 1.60 Å", "log10_prefactor": 13.7}, {"step": "CH2CHCH* → CH2CHC* + H*", "times": "3", "rev-vdW-DF2": [-0.22, 0.32, 10.7, 11.1, 11.4], "r²SCAN+rVV10": [-0.28, 0.3, 10.9, 11.3, 11.5], "optB88-vdW": [-0.15, 0.4, 9.9, 10.4, 10.8], "RPBE": [-0.17, 0.38, 10.1, 10.6, 11.0], "bonds_at_the_saddle": "C–H 1.57 Å", "log10_prefactor": 13.9}, {"step": "CH2CHC* → CHCHC* + H*", "times": "3", "rev-vdW-DF2": [0.02, 0.55, 8.4, 9.2, 9.8], "r²SCAN+rVV10": [-0.09, 0.49, 9.1, 9.8, 10.3], "optB88-vdW": [0.13, 0.66, 7.2, 8.2, 9.0], "RPBE": [0.15, 0.68, 7.0, 8.1, 8.9], "bonds_at_the_saddle": "C–H 1.58 Å", "log10_prefactor": 14.1}, {"step": "CHCHC* → CCHC* + H*", "times": "3", "rev-vdW-DF2": [0.23, 0.75, 6.4, 7.6, 8.4], "r²SCAN+rVV10": [0.19, 0.75, 6.4, 7.6, 8.4], "optB88-vdW": [0.32, 0.84, 5.5, 6.8, 7.8], "RPBE": [0.29, 0.81, 5.8, 7.1, 8.0], "bonds_at_the_saddle": "C–H 1.63 Å", "log10_prefactor": 14.2}, {"step": "2 H* → H2*, with no saddle by assumption", "times": "6", "note": "Many starts of H2* fell apart as they relaxed on the learned potential PET-MAD, so the simulation lets it split and rejoin with no saddle, beside any path that has one. DFT didn't test that.", "reaction_energy_eV": {"rev-vdW-DF2": 0.57, "r²SCAN+rVV10": 0.62, "optB88-vdW": 0.53, "RPBE": 0.53}}, {"step": "H2* → H2(g)", "times": "6", "rev-vdW-DF2": [0.47, 0.47, 9.4, 10.2, 10.7], "r²SCAN+rVV10": [0.65, 0.65, 7.4, 8.6, 9.3], "optB88-vdW": [0.39, 0.39, 10.3, 10.9, 11.3], "RPBE": [0.22, 0.22, 12.0, 12.3, 12.6], "log10_prefactor": 14.3}, {"step": "Rh* → Rh(s)", "reaction_energy_eV": {"rev-vdW-DF2": -1.55, "r²SCAN+rVV10": -1.62, "optB88-vdW": -1.47, "RPBE": -1.36}}]}, {"dose": "H2O", "sum": "3 CCHC* + 18 H2O(g) → 9 CO2(g) + 39/2 H2(g)", "steps": [{"step": "CCHC* → CHC* + C*", "times": "3", "rev-vdW-DF2": [-0.02, 1.13, 2.1, 4.2, 5.6], "r²SCAN+rVV10": [-0.18, 1.13, 2.2, 4.2, 5.6], "optB88-vdW": [0.04, 1.13, 2.2, 4.2, 5.6], "RPBE": [0.07, 1.18, 1.6, 3.7, 5.2], "bonds_at_the_saddle": "C–C 2.15 Å", "log10_prefactor": 14.1}, {"step": "H2O(g) → H2O*", "times": "18", "rev-vdW-DF2": [-0.5, 0.0, 5.3, 5.2, 5.2], "r²SCAN+rVV10": [-0.64, 0.0, 5.3, 5.2, 5.2], "optB88-vdW": [-0.51, 0.0, 5.3, 5.2, 5.2], "RPBE": [-0.08, 0.0, 3.7, 3.8, 3.9]}, {"step": "CHC* → CH* + C*", "times": "3", "rev-vdW-DF2": [-0.45, 0.87, 3.6, 5.2, 6.3], "r²SCAN+rVV10": [-0.57, 0.85, 3.9, 5.4, 6.5], "optB88-vdW": [-0.45, 0.86, 3.7, 5.2, 6.3], "RPBE": [-0.42, 0.87, 3.6, 5.1, 6.3], "bonds_at_the_saddle": "C–C 2.29 Å", "log10_prefactor": 12.8}, {"step": "CH* → C* + H*", "times": "3", "rev-vdW-DF2": [0.28, 1.03, 3.5, 5.2, 6.4], "r²SCAN+rVV10": [0.17, 0.98, 3.9, 5.6, 6.8], "optB88-vdW": [0.35, 1.09, 2.8, 4.6, 5.9], "RPBE": [0.37, 1.1, 2.7, 4.5, 5.9], "bonds_at_the_saddle": "C–H 1.61 Å", "log10_prefactor": 14.2}, {"step": "2 H* → H2*, with no saddle by assumption", "times": "39/2", "values": "as above"}, {"step": "H2* → H2(g)", "times": "39/2", "values": "as above"}, {"step": "CO2* → CO2(g)", "times": "9", "rev-vdW-DF2": [0.17, 0.17, 12.3, 12.4, 12.5], "r²SCAN+rVV10": [0.27, 0.27, 11.3, 11.6, 11.8], "optB88-vdW": [0.23, 0.23, 11.7, 11.9, 12.1], "RPBE": [-0.11, 0.0, 13.0, 13.1, 13.1], "log10_prefactor": 14.0}, {"step": "H2O* + O* → 2 OH*", "times": "18", "rev-vdW-DF2": [0.26, 0.37, 8.8, 9.2, 9.6], "r²SCAN+rVV10": [0.11, 0.37, 8.7, 9.2, 9.5], "optB88-vdW": [0.26, 0.38, 8.7, 9.2, 9.5], "RPBE": [0.53, 0.53, 6.8, 7.7, 8.5], "bonds_at_the_saddle": "O–H 1.32 Å, H–O 1.14 Å", "log10_prefactor": 12.5}, {"step": "OH* → H* + O*", "times": "36", "rev-vdW-DF2": [-0.29, 1.0, 4.3, 5.8, 6.9], "r²SCAN+rVV10": [-0.29, 1.11, 3.1, 4.8, 6.1], "optB88-vdW": [-0.25, 1.05, 3.8, 5.4, 6.6], "RPBE": [-0.3, 0.97, 4.6, 6.1, 7.1], "bonds_at_the_saddle": "O–H 1.36 Å", "log10_prefactor": 14.6}, {"step": "C* + O* → CO*", "times": "9", "rev-vdW-DF2": [-0.96, 1.84, -6.1, -2.7, -0.3], "r²SCAN+rVV10": [-0.79, 2.03, -8.2, -4.4, -1.8], "optB88-vdW": [-1.0, 1.84, -6.1, -2.7, -0.3], "RPBE": [-1.24, 1.8, -5.7, -2.4, 0.0], "bonds_at_the_saddle": "C–O 1.86 Å", "log10_prefactor": 13.5}, {"step": "CO* + O* → CO2*", "times": "9", "rev-vdW-DF2": [0.95, 1.43, -2.1, 0.6, 2.5], "r²SCAN+rVV10": [1.12, 1.54, -3.2, -0.3, 1.7], "optB88-vdW": [0.86, 1.39, -1.6, 1.0, 2.9], "RPBE": [0.38, 1.36, -1.2, 1.3, 3.1], "bonds_at_the_saddle": "O–C 1.78 Å", "log10_prefactor": 13.2}]}]}, "competing_reactions": {"fastest_steps_of_each_reactant_and_ligand": {"Rh(CH2CHCH2)3*": [{"step": "Rh(CH2CHCH2)3* → Rh(CH2CHCH2)2* + CH2CHCH2*", "values": "as above"}, {"step": "Rh(CH2CHCH2)3* → Rh(CH2CHCH2)2(CH2CHCH)* + H*", "rev-vdW-DF2": [-0.78, 0.2, 11.9, 12.2, 12.3], "r²SCAN+rVV10": [-0.87, 0.2, 11.9, 12.1, 12.3], "optB88-vdW": [-0.7, 0.23, 11.5, 11.8, 12.0], "RPBE": [-0.73, 0.22, 11.7, 12.0, 12.2], "bonds_at_the_saddle": "C–H 1.56 Å", "log10_prefactor": 13.9}, {"step": "Rh(CH2CHCH2)3* + H* → Rh(CH2CHCH2)2* + CH3CHCH2*", "note": "Its top isn't a converged saddle, but is held where a learned potential's was.", "rev-vdW-DF2": [-0.54, 0.28, 11.2, 11.8, 12.2], "r²SCAN+rVV10": [-0.57, 0.31, 10.8, 11.5, 12.0], "optB88-vdW": [-0.65, 0.24, 11.6, 12.2, 12.6], "RPBE": [-1.05, 0.05, 13.0, 13.1, 13.1], "log10_prefactor": 14.3}, {"step": "Rh(CH2CHCH2)3* → Rh(CH2CHCH2)3(g)", "rev-vdW-DF2": [2.86, 2.86, -12.1, -6.6, -2.8], "r²SCAN+rVV10": [3.39, 3.39, -17.6, -11.2, -6.8], "optB88-vdW": [2.84, 2.84, -11.9, -6.5, -2.7], "RPBE": [0.22, 0.22, 13.0, 13.1, 13.1], "log10_prefactor": 18.5}], "H2O*": [{"step": "H2O* → H2O(g)", "rev-vdW-DF2": [0.5, 0.5, 10.1, 10.8, 11.3], "r²SCAN+rVV10": [0.64, 0.64, 8.6, 9.6, 10.2], "optB88-vdW": [0.51, 0.51, 10.0, 10.7, 11.2], "RPBE": [0.08, 0.08, 13.0, 13.1, 13.1], "log10_prefactor": 15.2}, {"step": "H2O* + O* → 2 OH*", "values": "as above"}, {"step": "H2O* → OH* + H*", "rev-vdW-DF2": [-0.03, 0.92, 4.4, 5.8, 6.7], "r²SCAN+rVV10": [-0.17, 0.97, 3.9, 5.4, 6.4], "optB88-vdW": [0.01, 0.95, 4.1, 5.5, 6.5], "RPBE": [0.24, 1.01, 3.5, 5.0, 6.1], "bonds_at_the_saddle": "O–H 1.53 Å", "log10_prefactor": 13.9}], "CH2CHCH2*": [{"step": "CH2CHCH2* → CH2CHCH* + H*", "values": "as above"}]}, "the_precursor_alone": {"about": "One dose and purge of the precursor on the clean face at 400 °C, in rev-vdW-DF2's simulation.", "gases_given_off_less_taken_up_per_nm2": {"H2(g)": 9.4, "C2H2(g)": 1.9, "Rh(CH2CHCH2)3(g)": -1.7}, "left_on_each_nm2": {"CCHC*": 3.6, "C2*": 0.53, "C*": 0.11}, "one_of_its_routes": "Rh(CH2CHCH2)3(g) → Rh(s) + 3 CCHC* + 6 H2(g)", "steps": [{"step": "Rh(CH2CHCH2)3(g) → Rh(CH2CHCH2)3*", "values": "as above"}, {"step": "Rh(CH2CHCH2)3* → Rh(CH2CHCH2)2* + CH2CHCH2*", "values": "as above"}, {"step": "Rh(CH2CHCH2)2* → Rh(CH2CHCH2)(CH2CHCH)* + H*", "values": "as above"}, {"step": "Rh(CH2CHCH2)(CH2CHCH)* → Rh(CH2CHCH2)* + CH2CHCH*", "values": "as above"}, {"step": "Rh(CH2CHCH2)* → Rh* + CH2CHCH2*", "values": "as above"}, {"step": "CH2CHCH2* → CH2CHCH* + H*", "times": "2", "values": "as above"}, {"step": "CH2CHCH* → CH2CHC* + H*", "times": "3", "values": "as above"}, {"step": "CH2CHC* → CHCHC* + H*", "times": "3", "values": "as above"}, {"step": "CHCHC* → CCHC* + H*", "times": "3", "values": "as above"}, {"step": "2 H* → H2*, with no saddle by assumption", "times": "6", "values": "as above"}, {"step": "H2* → H2(g)", "times": "6", "values": "as above"}, {"step": "Rh* → Rh(s)", "values": "as above"}]}, "by_thermodynamics": {"about": "Each reactant's most favourable overall reaction by itself or with the film, whatever its rate, among the calculated solids and this network's gases, by rev-vdW-DF2's free energy at 300 °C.", "Rh(CH2CHCH2)3": {"reaction": "Rh(CH2CHCH2)3(g) → Rh(s) + 21/4 C(s) + 15/4 CH4(g)", "electronic energy, and free energy at 200, 300 and 400 °C with each gas at 1 bar, in eV": {"rev-vdW-DF2": [-5.27, -6.95, -7.27, -7.58], "r²SCAN+rVV10": [-5.4, -7.09, -7.41, -7.71], "optB88-vdW": [-5.31, -6.99, -7.31, -7.62], "RPBE": [-4.77, -6.46, -6.78, -7.08]}, "agreement": "The functionals agree on the sign at 300 °C, where they differ by up to 0.63 eV, or 9% of its mean size."}, "H2O": "none"}, "decomposition_in_the_gas": {"method": "Single points in Gaussian bases in our DFT code, on PBE0-D3(BJ) structures, for the single steps that a search with the learned potential OrbMol-v2 found likeliest. Saddles have transition-state theory's rates, and bonds that break without one a ceiling, from rejoining at every collision. The rates are for 10 Pa of the vapour in 100 Pa of N2, and are forward ones alone, so less is lost where the products rejoin. Surfaces, chains and routes of several steps aren't counted, and can be far faster. Against 5 measured rates of silanes' and aluminium alkyls' eliminations at high pressure, the rates were off by a mean factor of 18.1 in ωB97M-V, 19.8 in PBE0-D3(BJ) and 86.0 in r²SCAN-D4. As free-energy barriers, in ωB97M-V, 8 differences between them of over 0.2 eV (0.68 on average) were 29% off, and 100% had the right sign. So ωB97M-V missed our pass mark (tenfold, with differences under 50% off and 85% right in sign). No transition metal's rate was checked, nor the slowing at low pressure. These rates aren't in the simulation.", "Rh(CH2CHCH2)3": {"fastest_at_400_°C": "Rh(CH2CHCH2)3 → Rh(CH2CHCH2)2 + CH2CHCH2", "doubts": ["Some of these results are doubtful; see the notes after them."], "log10 of a ceiling on the calculated channels' forward rate per second at 200, 300 and 400 °C": {"ωB97M-V": [-1.8, 1.6, 3.9], "PBE0-D3(BJ)": [-2.3, 1.6, 4.2], "r²SCAN-D4": [-3.0, 1.0, 3.7], "ωB97M(2)": [-7.4, -2.7, 0.6], "CCSD(T)": [-5.3, -1.0, 2.1]}, "notes_on_the_results": {"doubts": ["The total lacks Rh(CH2CHCH2)3 → RhH(CH2CHCH2)2 + CH2CCH2, which has no rate but may be faster.", "ωB97M-V's energy of Rh(CH2CHCH2)3 → Rh(CH2CHCH2)2 + CH2CHCH2 is 34 kJ/mol below CCSD(T)'s 261 (both electronic), so the main value is unsure.", "The energy of Rh(CH2CHCH2)3 → Rh(CH2CHCH2)2 + CH2CHCH2 by ωB97M(2) lies 51 kJ/mol outside the other functionals' 221 to 227 (all electronic). Either side may be wrong."]}}, "H2O": {"fastest_at_400_°C": "H2O → OH + H", "log10 of a ceiling on the calculated channels' forward rate per second at 200, 300 and 400 °C": {"ωB97M-V": [-45.4, -36.0, -29.4], "PBE0-D3(BJ)": [-44.1, -35.0, -28.5], "r²SCAN-D4": [-44.1, -34.9, -28.5], "ωB97M(2)": [-45.7, -36.3, -29.6], "CCSD(T)": [-45.7, -36.3, -29.6]}}}}, "simulated_growth": {"about": "Simulated every 25 °C. Growth is the metal's atoms a nm² in the last cycle, and counts from 0.15. It's unlimited, as in chemical vapour deposition, if it's over 30 or if a dose of the precursor by itself still deposits over a quarter as much after 200 to 1,900 s of it, on the shared steps, which lack any traps or routes that this cycle's add. That deposit may then still be changing, by tenfold or more. What one reactant deposits otherwise is named at about that share, and etching is a net loss of the metal. Such rates assume an endless supply of gas. Self-limited growth needn't be saturated, since the cycle may clear the residues that stop a reactant by itself. A window is where growth is self-limited, the metal's share of the deposit is within 9 at.% of the film's, the precursor doesn't go on depositing with its residues, and no foreign solid is named. One is named only if it's favoured at the end of every dose (in unlimited growth, of the precursor's), among the elements and the incomplete set of compounds, nearly all binary, that were calculated. The face also has to hold over one atom a nm² of each of its foreign elements, even if only in whole ligands, so a solid may be favoured within a window too. Of several, the one that gains most for each of its atoms is named, though another may be more stable. Wherever growth passed those tests as self-limited, up to five cycles were also run with the precursor's dose 100 times as long, and likewise with that of any co-reactant with Al or Zn. The precursor's part of a deposit is its metal, and that co-reactant's is all the rest. Unless that part was then under 4.5 atoms a nm², or under 7.5 times the usual growth, whole runs followed with the dose 10 and 100 times as long, and one that swings gives its mean. A rise from one length to the next is steep if each usual dose's length adds over 0.15 atoms a nm², and over a quarter of the usual growth. Growth doesn't count as self-limited where that part passes 45 atoms a nm² (80 for the precursor on a metal, with a co-reactant of Si or B, or with one of Al or Zn where the precursor alone deposits under 0.15) with or after a steep rise, even if it then levels off. Where the hundredfold dose gave under 45, but over 13.5 and over 22.5 times the usual growth, a dose 1,000 times as long was run too, which counts only if its own rise is steep. All those runs start from the clean face, which a longer dose can poison sooner, so a rise can be missed. The amounts are given up to 400 °C, and not for the further runs. All four functionals put every checked deposition from a halide, a carbonyl or RuO4 too far uphill, by about half of its enthalpy's mean size, so a lack of growth, or etching, may be false even where they agree.", "doubt": "As the precursor lands, a ligand already lets go of much of its hold on the metal, so its binding includes that, and its first barriers aren't those of the whole molecule. Whether a search finds such a form is partly chance, and can make similar precursors' binding differ by over 2 eV. The precursor's carbon has no sink in the model's main runs, so any that stays shuts the face, and limits the growth by assumption. A lack of deposition by the precursor alone, or a window's upper end, is therefore no sign that it's stable. In the other limit, if its carbon can also become graphite with no barrier, which may be too easy, the precursor alone first goes on depositing at 175 °C in rev-vdW-DF2. Only bare C atoms and chains become graphite, so any other fragments can jam the face, and delay that by over 100 K. Growth counts as self-limited at 625 to 650 °C in RPBE, though it's unlimited at a lower temperature. Only thresholds tell the two apart, so it may still rise in step with the dose. Whether rev-vdW-DF2 has a window rests on which adsorbates are assumed to crowd each other.", "rev-vdW-DF2": {"outcomes": {"50 to 225 °C": "no growth of Rh, with solid C favoured", "250 to 275 °C": "self-limited growth, with solid C favoured", "300 to 400 °C": "self-limited growth", "425 to 650 °C": "unlimited growth, with solid C favoured"}, "°C": [100, 150, 200, 250, 300, 350, 400], "Rh in a cycle": [0, 0, 0.0079, 0.45, 1.5, 1.8, 2.6], "Rh from the precursor alone, with no sink for its carbon": [0, 0, 0, 0, 0.0053, 0.045, 0.34], "Rh from the precursor alone, if its residues can form solids, and its carbon graphite, with no barrier": [0, 0, 1.4, 2.3, 20, 260, 140000], "atoms a nm² in a cycle with longer doses of Rh(CH2CHCH2)3": {"375 °C": {"times as long": [1, 10, 100], "Rh": [2.1, 3.8, 18]}, "400 °C": {"times as long": [1, 10, 100], "Rh": [2.6, 6.1, 41]}}, "C left in broken ligands by its first dose": [12, 12, 12, 12, 12, 12, 12], "at_225_°C_where_the_cycles_give_no_growth": {"left_on_each_nm2": {"O*": 7.7, "CCHC*": 3.8, "C*": 0.2, "CH*": 0.066}, "most_limiting_step": "OH* + C* → COH*, in the dose and purge of H2O. Its barrier on the bare face is 1.17 eV. Made ten times faster both ways, it raises the growth a few cycles later from 0.048 to 0.24, the most of 35 tried that pile up no residue. Over the last 20 of 200 more cycles the mean growth is 0.23 with that haste, and 0.048 without."}}, "r²SCAN+rVV10": {"outcomes": {"50 to 250 °C": "no growth of Rh, with solid C favoured", "275 to 300 °C": "self-limited growth, with solid C favoured", "325 to 450 °C": "self-limited growth", "475 to 650 °C": "unlimited growth, with solid C favoured"}, "°C": [100, 150, 200, 250, 300, 350, 400], "Rh in a cycle": [0, 0, 0, 0.051, 1.2, 1.6, 1.9], "Rh from the precursor alone, with no sink for its carbon": [0, 0, 0, 0, 0, 0.01, 0.074], "Rh from the precursor alone, if its residues can form solids, and its carbon graphite, with no barrier": [0, 0, 1.4, 1.6, 7.0, 75, 140000], "C left in broken ligands by its first dose": [12, 12, 12, 12, 12, 12, 12], "at_250_°C_where_the_cycles_give_no_growth": {"left_on_each_nm2": {"O*": 7.7, "CCHC*": 3.8, "C*": 0.28, "CH*": 0.059}, "most_limiting_step": "OH* + C* → COH*, in the dose and purge of H2O. Its barrier on the bare face is 1.38 eV. Made ten times faster both ways, it raises the growth a few cycles later from 0.051 to 0.44, the most of 30 tried that pile up no residue. Over the last 20 of 200 more cycles the mean growth is 0.44 with that haste, and 0.051 without."}}, "optB88-vdW": {"outcomes": {"50 to 225 °C": "no growth of Rh, with solid C favoured", "250 °C": "self-limited growth, with solid C favoured", "275 to 300 °C": "self-limited growth", "325 to 650 °C": "unlimited growth, with solid C favoured"}, "°C": [100, 150, 200, 250, 300, 350, 400], "Rh in a cycle": [0, 0, 0.012, 0.56, 1.9, 4.3, 7.8], "Rh from the precursor alone, with no sink for its carbon": [0, 0, 0, 0.029, 0.4, 2.7, 5.5], "Rh from the precursor alone, if its residues can form solids, and its carbon graphite, with no barrier": [0, 0.0058, 1.4, 3.6, 43, 470, 140000], "atoms a nm² in a cycle with longer doses of Rh(CH2CHCH2)3": {"275 °C": {"times as long": [1, 10, 100], "Rh": [1.5, 2.5, 13]}, "300 °C": {"times as long": [1, 10, 100], "Rh": [1.9, 5.4, 42]}}, "C left in broken ligands by its first dose": [12, 12, 12, 12, 12, 12, 12], "at_225_°C_where_the_cycles_give_no_growth": {"left_on_each_nm2": {"O*": 7.7, "CCHC*": 3.7, "CH*": 0.22, "C*": 0.17}, "most_limiting_step": "OH* + C* → COH*, in the dose and purge of H2O. Its barrier on the bare face is 1.16 eV. Made ten times faster both ways, it raises the growth a few cycles later from 0.084 to 0.39, the most of 32 tried that pile up no residue. Over the last 20 of 200 more cycles the mean growth is 0.38 with that haste, and 0.084 without."}}, "RPBE": {"outcomes": {"50 to 425 °C": "no growth of Rh, with solid C favoured", "450 to 600 °C": "unlimited growth, with solid C favoured", "625 to 650 °C": "self-limited growth"}, "°C": [100, 150, 200, 250, 300, 350, 400], "Rh in a cycle": [0, 0, 0, 0.019, 0.12, 0.052, 0.11], "Rh from the precursor alone, with no sink for its carbon": [0, 0, 0, 0, 0, 0.011, 0.046], "Rh from the precursor alone, if its residues can form solids, and its carbon graphite, with no barrier": [0, 1.1, 20, 34, 22, 16, 11], "still_changing_in_the_last_cycle": "250 °C", "C left in broken ligands by its first dose": [9.2, 7.8, 5.4, 4.3, 4.0, 3.9, 3.8], "at_400_°C_where_the_cycles_give_no_growth": {"left_on_each_nm2": {"C*": 3.5, "C2*": 0.78}, "most_limiting_step": "Rh(CH2CHCH2)3* → Rh(CH2CHCH2)2* + CH2CHCH2*, in the dose and purge of Rh(CH2CHCH2)3. Its barrier on the bare face is 0.00 eV. Made ten times faster both ways, it raises the growth a few cycles later from 0.11 to 0.27, the most of 20 tried that pile up no residue. Over the last 20 of 200 more cycles the mean growth is 0.27 with that haste, and 0.11 without."}}, "rev-vdW-DF2, if every adsorbate crowds every other": {"50 to 425 °C": "no growth of Rh, with solid C favoured", "450 to 650 °C": "unlimited growth, with solid C favoured"}}, "one_simulated_cycle": {"about": "Cycle 3 of rev-vdW-DF2's simulation at 350 °C, on each nm². Only the largest amounts are given.", "doses": [{"dose": "Rh(CH2CHCH2)3", "gases_given_off_less_taken_up": {"H2(g)": 8.8, "CO(g)": 3.2, "H2O(g)": 2.4, "Rh(CH2CHCH2)3(g)": -1.8, "CO2(g)": 0.66, "C2H2(g)": 0.59}, "left_after_its_purge": {"CCHC*": 3.5, "O*": 1.2, "C*": 0.56, "C2*": 0.078, "CH*": 0.055}}, {"dose": "H2O", "gases_given_off_less_taken_up": {"H2(g)": 31, "H2O(g)": -29, "CO2(g)": 11, "CO(g)": 0.4}, "left_after_its_purge": {"O*": 8.1}}]}, "simulated_window_up_to_400_°C": {"rev-vdW-DF2": "300 to 400 °C", "r²SCAN+rVV10": "325 to 400 °C", "optB88-vdW": "275 to 300 °C", "RPBE": "none", "agreement": "The functionals disagree on whether there is one.", "rev-vdW-DF2, if every adsorbate crowds every other": "none", "what the precursor's own deposition leaves of each window if its carbon can also become graphite with no barrier": {"rev-vdW-DF2": "none", "r²SCAN+rVV10": "none", "optB88-vdW": "none"}, "caveat": "Within rev-vdW-DF2's window, a long dose of the precursor by itself favours solid C. It might go on decomposing on that solid, which the model can't show, so a real window may end far lower.", "solids_within_a_cycle": "At 350 °C rev-vdW-DF2 favours solid C after Rh(CH2CHCH2)3, by 1.14 eV an atom. The model keeps such atoms on top, for another dose to remove, so a real film may be less pure, or that solid.", "self-limited growth, without the window's other conditions": {"rev-vdW-DF2": "250 to 400 °C", "r²SCAN+rVV10": "275 to 400 °C", "optB88-vdW": "250 to 300 °C", "RPBE": "none"}}}